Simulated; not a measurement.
{"series": "X• + H₂O → X–OH + H (X is the site's own atom), at the dangling bond that H112 leaves in a stack of SiO₂ on relaxed Si₀.₇₅Ge₀.₂₅(001), and in stacks of the same bonding, by the channel's share of Ge", "what_changes": "the channel's share of Ge", "about": "These values are gathered from the members' own records, and the series may have further members that aren't given here. A pair of members is compared in the methods that have both. The methods disagree on it if two put it in opposite orders, each by more than any stated margin, and it's otherwise too close to tell if one is within that margin. Signs are counted likewise. A percentage is null where the mean size is within the margin. Agreement between methods doesn't show that they're right.", "quantities": [{"quantity": "the barrier from the start, in eV", "methods_and_checks": [{"for": ["25%: a dangling bond on Ge, backed by three Si, with Si₀.₇₅Ge₀.₂₅"], "about": "Plane-wave PAW DFT, with waves that fade out about a cutoff of 510 eV and end at 561, the one k-point (¼, ¼, ¼) and 0.01 eV of Gaussian smearing. A learned potential proposed each route, and r²SCAN and HSE06 each relaxed its ends and its elastic band, unless a member's note says otherwise. The other hybrids are single points on HSE06's path, and the other functionals on r²SCAN's. Each member has its own lowest route, so the partner atoms can differ, as well as what the series changes. A route has a start and an end. Each is this route's own local minimum, with the reactants or the products side by side, and their lowest form can lie well under it. A site alone was relaxed once from the clean stack's structure, with no search for lower forms. Against 10 measured activation energies of H₂'s reaction with dangling bonds and of the H's loss, with zero-point terms, HSE06 was 0.35 eV off on average (16% of their size). That missed our marks, but beat predicting no change between like cases. The others' mean misses were: HISS 0.36 eV (17%), r²SCAN 0.39 eV (18%). At the Si and Ge of a channel, its barriers counted from H₂ in the gas were on average 0.33 eV too low (21%), and its energies to free an H atom 0.48 eV too high (18%). Some of the measured barriers count from H₂ dissolved in the oxide, which could move that first error by 0.1 eV (6%) either way. Those are all in Si, SiGe, SiC or SiO₂, and no other material's, passivant's or step's energy was checked. On SiO₂ on relaxed Si₀.₇₅Ge₀.₂₅(001): The alloy's order has two planes of pure Si and two of half Ge in turn, which a trend with depth will follow."}, {"for": ["75%: a dangling bond on Ge, backed by two Ge and one Si, with Si₀.₂₅Ge₀.₇₅"], "about": "Plane-wave PAW DFT, with waves that fade out about a cutoff of 510 eV and end at 561, the one k-point (¼, ¼, ¼) and 0.01 eV of Gaussian smearing. A learned potential proposed each route, and r²SCAN and HSE06 each relaxed its ends and its elastic band, unless a member's note says otherwise. The other hybrids are single points on HSE06's path, and the other functionals on r²SCAN's. Each member has its own lowest route, so the partner atoms can differ, as well as what the series changes. A route has a start and an end. Each is this route's own local minimum, with the reactants or the products side by side, and their lowest form can lie well under it. A site alone was relaxed once from the clean stack's structure, with no search for lower forms. Against 10 measured activation energies of H₂'s reaction with dangling bonds and of the H's loss, with zero-point terms, HSE06 was 0.35 eV off on average (16% of their size). That missed our marks, but beat predicting no change between like cases. The others' mean misses were: HISS 0.36 eV (17%), r²SCAN 0.39 eV (18%). At the Si and Ge of a channel, its barriers counted from H₂ in the gas were on average 0.33 eV too low (21%), and its energies to free an H atom 0.48 eV too high (18%). Some of the measured barriers count from H₂ dissolved in the oxide, which could move that first error by 0.1 eV (6%) either way. Those are all in Si, SiGe, SiC or SiO₂, and no other material's, passivant's or step's energy was checked. On SiO₂ on relaxed Si₀.₂₅Ge₀.₇₅(001): The alloy's order has two planes of pure Ge and two of half Ge in turn, which a trend with depth will follow."}], "members": [{"member": "25%: a dangling bond on Ge, backed by three Si, with Si₀.₇₅Ge₀.₂₅", "note": "In HSE06 and r²SCAN the H that is given off ends bonded to Si14, and not as a free atom. In r²SCAN the program warned that an end may lie above its minimum, which would make the barrier from it too low. In r²SCAN another route's end, with the products placed otherwise, lies 0.13 eV under this one's, so the barrier from there is that much higher.", "HSE06": 1.92, "HISS": 2.08, "LC-ωPBE": 2.07, "r²SCAN": 1.78, "r²SCAN+rVV10": 1.78, "RPBE": 1.87}, {"member": "75%: a dangling bond on Ge, backed by two Ge and one Si, with Si₀.₂₅Ge₀.₇₅", "note": "In HSE06 and r²SCAN the H that is given off ends bonded to Ge9, and not as a free atom. In HSE06 and r²SCAN the program warned that an end may lie above its minimum, which would make the barrier from it too low. In HSE06 the path passes a well of at least 0.52 eV, so it is more than one step, and only one of its tops was climbed. In HSE06 the path dips at least 0.52 eV under its end on that side of the top, so the barrier from that dip is higher. In r²SCAN the path passes a well of at least 0.35 eV, so it is more than one step, and only one of its tops was climbed. In r²SCAN the path dips at least 0.35 eV under its end on that side of the top, so the barrier from that dip is higher.", "HSE06": 1.93, "HISS": 2.05, "LC-ωPBE": 2.01, "r²SCAN": 1.82, "r²SCAN+rVV10": 1.81, "RPBE": 1.97}], "agreement": {"margin": 0.05, "all methods": {"on_each_member's_sign": {"agree": 2, "disagree": 0}, "on_each_pair's_order": {"agree": 0, "disagree": 1}}, "HISS against HSE06": {"on_each_member's_sign": {"agree": 2, "disagree": 0}, "on_each_pair's_order": {"agree": 0, "disagree": 0, "too_close_to_tell": 1}, "mean_difference": 0.14, "mean_absolute_difference_as_percent_of_the_mean_size": 7.3, "mean_absolute_difference_in_changes_between_members_as_percent_of_their_mean_size": null}, "LC-ωPBE against HSE06": {"on_each_member's_sign": {"agree": 2, "disagree": 0}, "on_each_pair's_order": {"agree": 0, "disagree": 0, "too_close_to_tell": 1}, "mean_difference": 0.115, "mean_absolute_difference_as_percent_of_the_mean_size": 6.0, "mean_absolute_difference_in_changes_between_members_as_percent_of_their_mean_size": null}, "r²SCAN against HSE06": {"on_each_member's_sign": {"agree": 2, "disagree": 0}, "on_each_pair's_order": {"agree": 0, "disagree": 0, "too_close_to_tell": 1}, "mean_difference": -0.125, "mean_absolute_difference_as_percent_of_the_mean_size": 6.5, "mean_absolute_difference_in_changes_between_members_as_percent_of_their_mean_size": null}, "r²SCAN+rVV10 against HSE06": {"on_each_member's_sign": {"agree": 2, "disagree": 0}, "on_each_pair's_order": {"agree": 0, "disagree": 0, "too_close_to_tell": 1}, "mean_difference": -0.13, "mean_absolute_difference_as_percent_of_the_mean_size": 6.8, "mean_absolute_difference_in_changes_between_members_as_percent_of_their_mean_size": null}, "RPBE against HSE06": {"on_each_member's_sign": {"agree": 2, "disagree": 0}, "on_each_pair's_order": {"agree": 0, "disagree": 0, "too_close_to_tell": 1}, "mean_difference": -0.005, "mean_absolute_difference_as_percent_of_the_mean_size": 2.3, "mean_absolute_difference_in_changes_between_members_as_percent_of_their_mean_size": null}}}, {"quantity": "the reverse barrier, in eV", "methods_and_checks": [{"for": ["25%: a dangling bond on Ge, backed by three Si, with Si₀.₇₅Ge₀.₂₅"], "about": "Plane-wave PAW DFT, with waves that fade out about a cutoff of 510 eV and end at 561, the one k-point (¼, ¼, ¼) and 0.01 eV of Gaussian smearing. A learned potential proposed each route, and r²SCAN and HSE06 each relaxed its ends and its elastic band, unless a member's note says otherwise. The other hybrids are single points on HSE06's path, and the other functionals on r²SCAN's. Each member has its own lowest route, so the partner atoms can differ, as well as what the series changes. A route has a start and an end. Each is this route's own local minimum, with the reactants or the products side by side, and their lowest form can lie well under it. A site alone was relaxed once from the clean stack's structure, with no search for lower forms. Against 10 measured activation energies of H₂'s reaction with dangling bonds and of the H's loss, with zero-point terms, HSE06 was 0.35 eV off on average (16% of their size). That missed our marks, but beat predicting no change between like cases. The others' mean misses were: HISS 0.36 eV (17%), r²SCAN 0.39 eV (18%). At the Si and Ge of a channel, its barriers counted from H₂ in the gas were on average 0.33 eV too low (21%), and its energies to free an H atom 0.48 eV too high (18%). Some of the measured barriers count from H₂ dissolved in the oxide, which could move that first error by 0.1 eV (6%) either way. Those are all in Si, SiGe, SiC or SiO₂, and no other material's, passivant's or step's energy was checked. On SiO₂ on relaxed Si₀.₇₅Ge₀.₂₅(001): The alloy's order has two planes of pure Si and two of half Ge in turn, which a trend with depth will follow."}, {"for": ["75%: a dangling bond on Ge, backed by two Ge and one Si, with Si₀.₂₅Ge₀.₇₅"], "about": "Plane-wave PAW DFT, with waves that fade out about a cutoff of 510 eV and end at 561, the one k-point (¼, ¼, ¼) and 0.01 eV of Gaussian smearing. A learned potential proposed each route, and r²SCAN and HSE06 each relaxed its ends and its elastic band, unless a member's note says otherwise. The other hybrids are single points on HSE06's path, and the other functionals on r²SCAN's. Each member has its own lowest route, so the partner atoms can differ, as well as what the series changes. A route has a start and an end. Each is this route's own local minimum, with the reactants or the products side by side, and their lowest form can lie well under it. A site alone was relaxed once from the clean stack's structure, with no search for lower forms. Against 10 measured activation energies of H₂'s reaction with dangling bonds and of the H's loss, with zero-point terms, HSE06 was 0.35 eV off on average (16% of their size). That missed our marks, but beat predicting no change between like cases. The others' mean misses were: HISS 0.36 eV (17%), r²SCAN 0.39 eV (18%). At the Si and Ge of a channel, its barriers counted from H₂ in the gas were on average 0.33 eV too low (21%), and its energies to free an H atom 0.48 eV too high (18%). Some of the measured barriers count from H₂ dissolved in the oxide, which could move that first error by 0.1 eV (6%) either way. Those are all in Si, SiGe, SiC or SiO₂, and no other material's, passivant's or step's energy was checked. On SiO₂ on relaxed Si₀.₂₅Ge₀.₇₅(001): The alloy's order has two planes of pure Ge and two of half Ge in turn, which a trend with depth will follow."}], "members": [{"member": "25%: a dangling bond on Ge, backed by three Si, with Si₀.₇₅Ge₀.₂₅", "note": "In HSE06 and r²SCAN the H that is given off ends bonded to Si14, and not as a free atom. In r²SCAN the program warned that an end may lie above its minimum, which would make the barrier from it too low. In r²SCAN another route's end, with the products placed otherwise, lies 0.13 eV under this one's, so the barrier from there is that much higher.", "HSE06": 0.54, "HISS": 0.64, "LC-ωPBE": 0.69, "r²SCAN": 0.53, "r²SCAN+rVV10": 0.53, "RPBE": 0.48}, {"member": "75%: a dangling bond on Ge, backed by two Ge and one Si, with Si₀.₂₅Ge₀.₇₅", "note": "In HSE06 and r²SCAN the H that is given off ends bonded to Ge9, and not as a free atom. In HSE06 and r²SCAN the program warned that an end may lie above its minimum, which would make the barrier from it too low. In HSE06 the path passes a well of at least 0.52 eV, so it is more than one step, and only one of its tops was climbed. In HSE06 the path dips at least 0.52 eV under its end on that side of the top, so the barrier from that dip is higher. In r²SCAN the path passes a well of at least 0.35 eV, so it is more than one step, and only one of its tops was climbed. In r²SCAN the path dips at least 0.35 eV under its end on that side of the top, so the barrier from that dip is higher.", "HSE06": 0.27, "HISS": 0.31, "LC-ωPBE": 0.29, "r²SCAN": 0.27, "r²SCAN+rVV10": 0.26, "RPBE": 0.27}], "agreement": {"margin": 0.05, "all methods": {"on_each_member's_sign": {"agree": 2, "disagree": 0}, "on_each_pair's_order": {"agree": 1, "disagree": 0}}, "HISS against HSE06": {"on_each_member's_sign": {"agree": 2, "disagree": 0}, "on_each_pair's_order": {"agree": 1, "disagree": 0}, "mean_difference": 0.07, "mean_absolute_difference_as_percent_of_the_mean_size": 17.3, "mean_absolute_difference_in_changes_between_members_as_percent_of_their_mean_size": 22.2}, "LC-ωPBE against HSE06": {"on_each_member's_sign": {"agree": 2, "disagree": 0}, "on_each_pair's_order": {"agree": 1, "disagree": 0}, "mean_difference": 0.085, "mean_absolute_difference_as_percent_of_the_mean_size": 21.0, "mean_absolute_difference_in_changes_between_members_as_percent_of_their_mean_size": 48.1}, "r²SCAN against HSE06": {"on_each_member's_sign": {"agree": 2, "disagree": 0}, "on_each_pair's_order": {"agree": 1, "disagree": 0}, "mean_difference": -0.005, "mean_absolute_difference_as_percent_of_the_mean_size": 1.2, "mean_absolute_difference_in_changes_between_members_as_percent_of_their_mean_size": 3.7}, "r²SCAN+rVV10 against HSE06": {"on_each_member's_sign": {"agree": 2, "disagree": 0}, "on_each_pair's_order": {"agree": 1, "disagree": 0}, "mean_difference": -0.01, "mean_absolute_difference_as_percent_of_the_mean_size": 2.5, "mean_absolute_difference_in_changes_between_members_as_percent_of_their_mean_size": 0.0}, "RPBE against HSE06": {"on_each_member's_sign": {"agree": 2, "disagree": 0}, "on_each_pair's_order": {"agree": 1, "disagree": 0}, "mean_difference": -0.03, "mean_absolute_difference_as_percent_of_the_mean_size": 7.4, "mean_absolute_difference_in_changes_between_members_as_percent_of_their_mean_size": 22.2}}}, {"quantity": "the reaction energy, in eV", "methods_and_checks": [{"for": ["25%: a dangling bond on Ge, backed by three Si, with Si₀.₇₅Ge₀.₂₅"], "about": "Plane-wave PAW DFT, with waves that fade out about a cutoff of 510 eV and end at 561, the one k-point (¼, ¼, ¼) and 0.01 eV of Gaussian smearing. A learned potential proposed each route, and r²SCAN and HSE06 each relaxed its ends and its elastic band, unless a member's note says otherwise. The other hybrids are single points on HSE06's path, and the other functionals on r²SCAN's. Each member has its own lowest route, so the partner atoms can differ, as well as what the series changes. A route has a start and an end. Each is this route's own local minimum, with the reactants or the products side by side, and their lowest form can lie well under it. A site alone was relaxed once from the clean stack's structure, with no search for lower forms. Against 10 measured activation energies of H₂'s reaction with dangling bonds and of the H's loss, with zero-point terms, HSE06 was 0.35 eV off on average (16% of their size). That missed our marks, but beat predicting no change between like cases. The others' mean misses were: HISS 0.36 eV (17%), r²SCAN 0.39 eV (18%). At the Si and Ge of a channel, its barriers counted from H₂ in the gas were on average 0.33 eV too low (21%), and its energies to free an H atom 0.48 eV too high (18%). Some of the measured barriers count from H₂ dissolved in the oxide, which could move that first error by 0.1 eV (6%) either way. Those are all in Si, SiGe, SiC or SiO₂, and no other material's, passivant's or step's energy was checked. On SiO₂ on relaxed Si₀.₇₅Ge₀.₂₅(001): The alloy's order has two planes of pure Si and two of half Ge in turn, which a trend with depth will follow."}, {"for": ["75%: a dangling bond on Ge, backed by two Ge and one Si, with Si₀.₂₅Ge₀.₇₅"], "about": "Plane-wave PAW DFT, with waves that fade out about a cutoff of 510 eV and end at 561, the one k-point (¼, ¼, ¼) and 0.01 eV of Gaussian smearing. A learned potential proposed each route, and r²SCAN and HSE06 each relaxed its ends and its elastic band, unless a member's note says otherwise. The other hybrids are single points on HSE06's path, and the other functionals on r²SCAN's. Each member has its own lowest route, so the partner atoms can differ, as well as what the series changes. A route has a start and an end. Each is this route's own local minimum, with the reactants or the products side by side, and their lowest form can lie well under it. A site alone was relaxed once from the clean stack's structure, with no search for lower forms. Against 10 measured activation energies of H₂'s reaction with dangling bonds and of the H's loss, with zero-point terms, HSE06 was 0.35 eV off on average (16% of their size). That missed our marks, but beat predicting no change between like cases. The others' mean misses were: HISS 0.36 eV (17%), r²SCAN 0.39 eV (18%). At the Si and Ge of a channel, its barriers counted from H₂ in the gas were on average 0.33 eV too low (21%), and its energies to free an H atom 0.48 eV too high (18%). Some of the measured barriers count from H₂ dissolved in the oxide, which could move that first error by 0.1 eV (6%) either way. Those are all in Si, SiGe, SiC or SiO₂, and no other material's, passivant's or step's energy was checked. On SiO₂ on relaxed Si₀.₂₅Ge₀.₇₅(001): The alloy's order has two planes of pure Ge and two of half Ge in turn, which a trend with depth will follow."}], "members": [{"member": "25%: a dangling bond on Ge, backed by three Si, with Si₀.₇₅Ge₀.₂₅", "note": "In HSE06 and r²SCAN the H that is given off ends bonded to Si14, and not as a free atom. In r²SCAN the program warned that an end may lie above its minimum, which would make the barrier from it too low. In r²SCAN another route's end, with the products placed otherwise, lies 0.13 eV under this one's, so the barrier from there is that much higher.", "HSE06": 1.38, "HISS": 1.44, "LC-ωPBE": 1.39, "r²SCAN": 1.25, "r²SCAN+rVV10": 1.25, "RPBE": 1.4}, {"member": "75%: a dangling bond on Ge, backed by two Ge and one Si, with Si₀.₂₅Ge₀.₇₅", "note": "In HSE06 and r²SCAN the H that is given off ends bonded to Ge9, and not as a free atom. In HSE06 and r²SCAN the program warned that an end may lie above its minimum, which would make the barrier from it too low. In HSE06 the path passes a well of at least 0.52 eV, so it is more than one step, and only one of its tops was climbed. In HSE06 the path dips at least 0.52 eV under its end on that side of the top, so the barrier from that dip is higher. In r²SCAN the path passes a well of at least 0.35 eV, so it is more than one step, and only one of its tops was climbed. In r²SCAN the path dips at least 0.35 eV under its end on that side of the top, so the barrier from that dip is higher.", "HSE06": 1.66, "HISS": 1.74, "LC-ωPBE": 1.71, "r²SCAN": 1.55, "r²SCAN+rVV10": 1.55, "RPBE": 1.69}], "agreement": {"margin": 0.05, "all methods": {"on_each_member's_sign": {"agree": 2, "disagree": 0}, "on_each_pair's_order": {"agree": 1, "disagree": 0}}, "HISS against HSE06": {"on_each_member's_sign": {"agree": 2, "disagree": 0}, "on_each_pair's_order": {"agree": 1, "disagree": 0}, "mean_difference": 0.07, "mean_absolute_difference_as_percent_of_the_mean_size": 4.6, "mean_absolute_difference_in_changes_between_members_as_percent_of_their_mean_size": 7.1}, "LC-ωPBE against HSE06": {"on_each_member's_sign": {"agree": 2, "disagree": 0}, "on_each_pair's_order": {"agree": 1, "disagree": 0}, "mean_difference": 0.03, "mean_absolute_difference_as_percent_of_the_mean_size": 2.0, "mean_absolute_difference_in_changes_between_members_as_percent_of_their_mean_size": 14.3}, "r²SCAN against HSE06": {"on_each_member's_sign": {"agree": 2, "disagree": 0}, "on_each_pair's_order": {"agree": 1, "disagree": 0}, "mean_difference": -0.12, "mean_absolute_difference_as_percent_of_the_mean_size": 7.9, "mean_absolute_difference_in_changes_between_members_as_percent_of_their_mean_size": 7.1}, "r²SCAN+rVV10 against HSE06": {"on_each_member's_sign": {"agree": 2, "disagree": 0}, "on_each_pair's_order": {"agree": 1, "disagree": 0}, "mean_difference": -0.12, "mean_absolute_difference_as_percent_of_the_mean_size": 7.9, "mean_absolute_difference_in_changes_between_members_as_percent_of_their_mean_size": 7.1}, "RPBE against HSE06": {"on_each_member's_sign": {"agree": 2, "disagree": 0}, "on_each_pair's_order": {"agree": 1, "disagree": 0}, "mean_difference": 0.025, "mean_absolute_difference_as_percent_of_the_mean_size": 1.6, "mean_absolute_difference_in_changes_between_members_as_percent_of_their_mean_size": 3.6}}}, {"quantity": "the top's height over the separated reactants, with the site neutral, any molecule in the gas and any carrier at the band edge of the material that each member names, in eV", "methods_and_checks": [{"for": ["25%: a dangling bond on Ge, backed by three Si, with Si₀.₇₅Ge₀.₂₅"], "about": "Plane-wave PAW DFT, with waves that fade out about a cutoff of 510 eV and end at 561, the one k-point (¼, ¼, ¼) and 0.01 eV of Gaussian smearing. A learned potential proposed each route, and r²SCAN and HSE06 each relaxed its ends and its elastic band, unless a member's note says otherwise. The other hybrids are single points on HSE06's path, and the other functionals on r²SCAN's. Each member has its own lowest route, so the partner atoms can differ, as well as what the series changes. A route has a start and an end. Each is this route's own local minimum, with the reactants or the products side by side, and their lowest form can lie well under it. A site alone was relaxed once from the clean stack's structure, with no search for lower forms. Against 10 measured activation energies of H₂'s reaction with dangling bonds and of the H's loss, with zero-point terms, HSE06 was 0.35 eV off on average (16% of their size). That missed our marks, but beat predicting no change between like cases. The others' mean misses were: HISS 0.36 eV (17%), r²SCAN 0.39 eV (18%). At the Si and Ge of a channel, its barriers counted from H₂ in the gas were on average 0.33 eV too low (21%), and its energies to free an H atom 0.48 eV too high (18%). Some of the measured barriers count from H₂ dissolved in the oxide, which could move that first error by 0.1 eV (6%) either way. Those are all in Si, SiGe, SiC or SiO₂, and no other material's, passivant's or step's energy was checked. On SiO₂ on relaxed Si₀.₇₅Ge₀.₂₅(001): The alloy's order has two planes of pure Si and two of half Ge in turn, which a trend with depth will follow."}, {"for": ["75%: a dangling bond on Ge, backed by two Ge and one Si, with Si₀.₂₅Ge₀.₇₅"], "about": "Plane-wave PAW DFT, with waves that fade out about a cutoff of 510 eV and end at 561, the one k-point (¼, ¼, ¼) and 0.01 eV of Gaussian smearing. A learned potential proposed each route, and r²SCAN and HSE06 each relaxed its ends and its elastic band, unless a member's note says otherwise. The other hybrids are single points on HSE06's path, and the other functionals on r²SCAN's. Each member has its own lowest route, so the partner atoms can differ, as well as what the series changes. A route has a start and an end. Each is this route's own local minimum, with the reactants or the products side by side, and their lowest form can lie well under it. A site alone was relaxed once from the clean stack's structure, with no search for lower forms. Against 10 measured activation energies of H₂'s reaction with dangling bonds and of the H's loss, with zero-point terms, HSE06 was 0.35 eV off on average (16% of their size). That missed our marks, but beat predicting no change between like cases. The others' mean misses were: HISS 0.36 eV (17%), r²SCAN 0.39 eV (18%). At the Si and Ge of a channel, its barriers counted from H₂ in the gas were on average 0.33 eV too low (21%), and its energies to free an H atom 0.48 eV too high (18%). Some of the measured barriers count from H₂ dissolved in the oxide, which could move that first error by 0.1 eV (6%) either way. Those are all in Si, SiGe, SiC or SiO₂, and no other material's, passivant's or step's energy was checked. On SiO₂ on relaxed Si₀.₂₅Ge₀.₇₅(001): The alloy's order has two planes of pure Ge and two of half Ge in turn, which a trend with depth will follow."}], "members": [{"member": "25%: a dangling bond on Ge, backed by three Si, with Si₀.₇₅Ge₀.₂₅", "note": "In HSE06 and r²SCAN the H that is given off ends bonded to Si14, and not as a free atom. In r²SCAN the program warned that an end may lie above its minimum, which would make the barrier from it too low. In r²SCAN another route's end, with the products placed otherwise, lies 0.13 eV under this one's, so the barrier from there is that much higher.", "HSE06": 1.81, "HISS": 1.95, "LC-ωPBE": 2.01, "r²SCAN": 1.54, "r²SCAN+rVV10": 1.35, "RPBE": 2.01}, {"member": "75%: a dangling bond on Ge, backed by two Ge and one Si, with Si₀.₂₅Ge₀.₇₅", "note": "In HSE06 and r²SCAN the H that is given off ends bonded to Ge9, and not as a free atom. In HSE06 and r²SCAN the program warned that an end may lie above its minimum, which would make the barrier from it too low. In HSE06 the path passes a well of at least 0.52 eV, so it is more than one step, and only one of its tops was climbed. In HSE06 the path dips at least 0.52 eV under its end on that side of the top, so the barrier from that dip is higher. In r²SCAN the path passes a well of at least 0.35 eV, so it is more than one step, and only one of its tops was climbed. In r²SCAN the path dips at least 0.35 eV under its end on that side of the top, so the barrier from that dip is higher.", "HSE06": 1.82, "HISS": 1.94, "LC-ωPBE": 1.96, "r²SCAN": 1.55, "r²SCAN+rVV10": 1.36, "RPBE": 2.04}], "agreement": {"margin": 0.05, "all methods": {"on_each_member's_sign": {"agree": 2, "disagree": 0}, "on_each_pair's_order": {"agree": 0, "disagree": 0, "too_close_to_tell": 1}}, "HISS against HSE06": {"on_each_member's_sign": {"agree": 2, "disagree": 0}, "on_each_pair's_order": {"agree": 0, "disagree": 0, "too_close_to_tell": 1}, "mean_difference": 0.13, "mean_absolute_difference_as_percent_of_the_mean_size": 7.2, "mean_absolute_difference_in_changes_between_members_as_percent_of_their_mean_size": null}, "LC-ωPBE against HSE06": {"on_each_member's_sign": {"agree": 2, "disagree": 0}, "on_each_pair's_order": {"agree": 0, "disagree": 0, "too_close_to_tell": 1}, "mean_difference": 0.17, "mean_absolute_difference_as_percent_of_the_mean_size": 9.4, "mean_absolute_difference_in_changes_between_members_as_percent_of_their_mean_size": null}, "r²SCAN against HSE06": {"on_each_member's_sign": {"agree": 2, "disagree": 0}, "on_each_pair's_order": {"agree": 0, "disagree": 0, "too_close_to_tell": 1}, "mean_difference": -0.27, "mean_absolute_difference_as_percent_of_the_mean_size": 14.9, "mean_absolute_difference_in_changes_between_members_as_percent_of_their_mean_size": null}, "r²SCAN+rVV10 against HSE06": {"on_each_member's_sign": {"agree": 2, "disagree": 0}, "on_each_pair's_order": {"agree": 0, "disagree": 0, "too_close_to_tell": 1}, "mean_difference": -0.46, "mean_absolute_difference_as_percent_of_the_mean_size": 25.3, "mean_absolute_difference_in_changes_between_members_as_percent_of_their_mean_size": null}, "RPBE against HSE06": {"on_each_member's_sign": {"agree": 2, "disagree": 0}, "on_each_pair's_order": {"agree": 0, "disagree": 0, "too_close_to_tell": 1}, "mean_difference": 0.21, "mean_absolute_difference_as_percent_of_the_mean_size": 11.6, "mean_absolute_difference_in_changes_between_members_as_percent_of_their_mean_size": null}}}]}